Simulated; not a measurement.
{"formula": "PuSnO", "space_group": "P4/nmm", "property": "magnetic ground state among collinear orders", "method": {"name": "r²SCAN", "program": "dft", "known_error": "On compounds of Ce, Yb and the actinides in our tests, it told rightly whether a magnet has a net moment or is an antiferromagnet in 29 of 41, and gave moments to 30 of 43 that have no magnetic order. Its competing phases and elements may have used any of our builds. Put on one zero, their energies agreed within 0.13 meV per atom in nine of ten, but about one magnetic run in fifty ended in another state."}, "notes": ["The moments are spins alone, and a site's is that within a sphere whose radius is about 0.4 of its atom's shortest bond.", "The values with spin–orbit coupling rest on a further run, with no atom moved and the spins started along c. All the others leave it out. A small change in an actinide's spin doesn't show that the coupling matters little.", "The polarisation is averaged over about 0.1 eV.", "A partly filled 5f shell has several states in r²SCAN, and a calculation can end in one that is up to 0.1 eV per atom above the lowest, with another gap and another ranking of the magnetic orders. In our tests, r²SCAN's volumes for metals with moments on plutonium ran from 6% too small to 10% too large.", "The moments on plutonium are the spins alone, without the orbital moment, which opposes the spin and is usually as large or larger. The real moments on plutonium, and their order, may be quite different, and in many such metals they vanish. With five 5f electrons plutonium's real moment is about 1 μB at most, and with six it is zero, so a larger spin here doesn't mean a larger real moment.", "DFT can miss strong correlation in the 5f bands of plutonium, so the real states at the Fermi level may be quite different.", "Without a U, r²SCAN can turn an insulating oxide or halide with moments into a metal.", "r²SCAN can give a metal moments that are too large, or that the real one lacks, and can choose the wrong order."], "caution": "Some of these results are doubtful; see the notes after them.", "values": {"magnetic_order": "ferromagnetic", "kind_of_order_is_decided_in_this_method": false, "net_moment_μB_per_formula_unit": 4.91, "magnetisation_T": 0.91, "site_moments_μB": {"Pu": [4.32, 4.26], "Sn": -0.07, "O": -0.06}, "spin_polarisation_at_fermi_level_percent": 86, "with_spin_orbit": {"sizes_of_spin_moments_μB": {"Pu": 4.09}, "net_spin_moment_μB_per_formula_unit": 4.7}, "without_it_on_the_same_k_points": {"sizes_of_spin_moments_μB": {"Pu": 4.28}, "net_spin_moment_μB_per_formula_unit": 4.86}, "list_of_orders_from_another_structure_or_filling": [{"order": "spins opposed in half of the Pu–Pu pairs at 3.68 Å, 3/4 at 3.97 Å and half at 6.30 Å", "energy_meV_per_magnetic_atom": -37}, {"order": "spins opposed in half of the Pu–Pu pairs at 3.68 Å, half at 3.97 Å and half at 6.30 Å", "energy_meV_per_magnetic_atom": -7.2}, {"order": "parallel spins", "energy_meV_per_magnetic_atom": 0}, {"order": "spins opposed in none of the Pu–Pu pairs at 3.68 Å, none at 3.97 Å and all at 6.30 Å", "energy_meV_per_magnetic_atom": 7.6}, {"order": "spins opposed in all of the Pu–Pu pairs at 3.68 Å, none at 3.97 Å and none at 6.30 Å", "energy_meV_per_magnetic_atom": 68}]}, "structure": {"origin_choice": 2, "cell": {"a": 3.971, "c": 8.009}, "sites": [["Pu", "2c", 0.25, 0.25, 0.1489], ["Sn", "2c", 0.25, 0.25, 0.578], ["O", "2a", 0.75, 0.25, 0]], "relaxed_in": "r²SCAN", "starting_structure": "a calculated one from the Alexandria database"}, "ground_state": {"method": "r²SCAN", "program": "dft", "energy_above_hull_meV_per_atom": 0}, "notes_on_the_results": {"notes": ["By their coarse meshes of k-points, the list's energies can be several meV off.", "The magnetic order is undecided, since an order that lay near or below parallel spins in rougher runs has no final run on this structure. The values are for the lowest that has one.", "This is the lowest state found from seven collinear starts. The list's distances and energies, per Pu, are from rougher runs with fewer k-points, on the structure to which parallel spins first relaxed. With the full k-points, the best other state (spins opposed in all of the pairs at 3.68 Å, none at 3.97 Å and all at 6.30 Å) lies 30 meV per Pu higher. The list leaves out further states, from +36 up.", "Parallel spins gain 92 meV per Pu by a distortion that changes the crystal's symmetry, to which an opposed order led. Much of that gain may come from another filling of the f orbitals, and not from the atoms' moves.", "A distortion to a lower symmetry strains the crystal by up to 0.3% and shifts atoms by up to 0.02 Å, which is averaged out in the structure that is given. Before that averaging, half of Pu has 4 O (1 at 2.29, 2 at 2.30 and 1 at 2.33 Å) and half has 4 O (2 at 2.32 and 2 at 2.33 Å).", "Another order, which lay 7.2 meV per Pu below parallel spins in the rougher runs, has no final run on this state's structure. So their lead may be smaller.", "The list is from before parallel spins gained 92 meV per Pu, so its differences hold much of that gain, and aren't couplings of the spins."]}}